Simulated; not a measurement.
{"formula": "RhPt9Zn2", "space_group": "P4/mmm", "property": "magnetic ground state among collinear orders", "method": {"name": "r²SCAN", "program": "dft", "known_error": "On metals with no moment on V to Ni or in an f shell in our tests, it told rightly whether a magnet has a net moment or is an antiferromagnet in 4 of 7, gave moments to 7 of 18 that have no magnetic order, and made weak magnets' moments several times too large. Its competing phases and elements may have used any of our builds. Put on one zero, their energies agreed within 0.13 meV per atom in nine of ten, but about one magnetic run in fifty ended in another state."}, "notes": ["The moments are spins alone, and a site's is that within a sphere whose radius is about 0.4 of its atom's shortest bond.", "A label such as Pt1 counts that element's sites, in the structure's order.", "The values with spin–orbit coupling rest on a further run, with no atom moved and the spins started along c. All the others leave it out.", "The magnetic orders were compared without spin–orbit coupling, which is strong on Rh, and can change which is lowest.", "r²SCAN can give a metal moments that are too large, or that the real one lacks, and can choose the wrong order."], "caution": "Some of these results are doubtful; see the notes after them.", "values": {"magnetic_order": "antiferromagnetic", "kind_of_order_is_decided_in_this_method": false, "net_moment_μB_per_formula_unit": 0.0, "site_moments_μB": {"Rh": [0.94, -0.94], "Pt1": [0.26, -0.26], "Pt3": [0.05, -0.05], "Pt4": [0.22, -0.22]}, "with_spin_orbit": {"sizes_of_spin_moments_μB": {"Rh": 0.73, "Pt": {"from": 0.0, "to": 0.15}}}, "without_it_on_the_same_k_points": {"sizes_of_spin_moments_μB": {"Rh": 0.8, "Pt": {"from": 0.0, "to": 0.17}}}, "list_of_orders": [{"order": "the ground state's order (spins opposed in none of the Rh–Rh pairs at 3.90 Å and all at 11.67 Å)", "energy_meV_per_magnetic_atom": -0.8}, {"order": "parallel spins", "energy_meV_per_magnetic_atom": 0}, {"order": "spins opposed in all of the Rh–Rh pairs at 3.90 Å and none at 11.67 Å", "energy_meV_per_magnetic_atom": 39}, {"order": "spins opposed in all of the Rh–Rh pairs at 3.90 Å and all at 11.67 Å", "energy_meV_per_magnetic_atom": 41}]}, "structure": {"cell": {"a": 3.909, "c": 11.656}, "sites": [["Rh", "1a", 0, 0, 0], ["Pt", "1c", 0.5, 0.5, 0], ["Pt", "2e", 0, 0.5, 0.5], ["Pt", "2h", 0.5, 0.5, 0.3344], ["Pt", "4i", 0, 0.5, 0.168], ["Zn", "2g", 0, 0, 0.3352]], "relaxed_in": "r²SCAN", "starting_structure": "a calculated one from the Alexandria database"}, "ground_state": {"method": "r²SCAN", "program": "dft", "energy_above_hull_meV_per_atom": 0}, "notes_on_the_results": {"notes": ["By their coarse meshes of k-points, the list's energies can be several meV off.", "The magnetic order is undecided, since the lowest states are too close to rank with confidence. One of them has a net moment of 2.0 μB per formula unit, and the values are for another. Spins are parallel out to 11.06 Å, and opposed in all of the Rh–Rh pairs at 11.66 Å and in none at 11.73 Å. The spins form alternating (001) layers, 11.7 Å apart.", "This is the lowest state found from eight collinear starts. The list's distances and energies, per Rh, are from rougher runs with fewer k-points, on the structure relaxed from parallel spins. With the two compared states relaxed and with the full k-points, this state lies 1.6 meV per Rh below parallel spins. The list leaves out further states, from +43 up."]}}